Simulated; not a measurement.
{"film": "amorphous InGaZnO₄ of low density (4.75 g/cm³)", "defect": "none", "method": "Plane-wave PAW DFT in VASP 6.6.1, with the potentials In_d, Ga_d_GW, Zn, O and H, at 450 eV, in a periodic amorphous cell of about 72 metal atoms, made self-consistent at the one k-point (¼, ¼, ¼). Each run begins with a rough one in PBEsol, which in a charged cell gives a BRMIX warning, as it starts from neutral atoms. Every run is a single point at a structure that r²SCAN relaxed in our DFT code, in a cell that a learned potential had quenched. r²SCAN and LAK are meta-GGAs, and HSE06 is a screened hybrid. A quadrupole coupling, as NMR sees it, is C_Q = eQV_zz/h, where V_zz is the largest principal value in size of the electric field gradient at the nucleus, with the atoms at rest and no spin. η is that tensor's asymmetry, from 0 to 1, and near 1 the sign of C_Q means little. Q is 2.85783 for ²H, −25.58 for ¹⁷O, 772 for ¹¹⁵In, 107 for ⁷¹Ga and 122 for ⁶⁷Zn, in mb (Pyykkö, Mol. Phys. 116, 1328, 2018), the last good to 8%. The cores are frozen, so their polarisation is left out. Semicore r²SCAN frees the s and p shells under the metals' d shells, with their _sv_GW potentials at 520 eV. In, Ga and Zn count as bonded to O within 2.65, 2.35 and 2.5 Å, and to H within 2.45, 2.2 and 2.25, and H to O within 1.3.", "film's_making": "The film is modelled by 8 cubic, periodic and stoichiometric cells of 168 atoms, with no surface and no hydrogen of their own. A learned potential cooled each from a melt, at 10 K/ps from 1,900 to 700 K, in a swollen box that it then released, which left it less dense, with wider voids. r²SCAN relaxed the cells to zero pressure, though a cube keeps a shear stress of about 1 GPa, and aged them: it put a vacancy (neutral, and +2) or a proton at each O, or a hydride beside each metal atom, relaxed, undid that and relaxed again, and kept any form that was over 0.04 eV lower with no O–O or metal–metal bond. A wider search can still find lower ones. A sputtered or ALD film isn't made so, and its structure may differ.", "known_errors": "Against PySCF's r²SCAN with all electrons in 11 small molecules, the gradients at In, Ga and Zn were on average 10 to 12% too small with the usual potentials, and 2 to 4% with semicore ones, which free the next s and p shells. With either they were about 4% too small at O, and 3% too large at H. In four cells of amorphous InGaZnO₄, semicore potentials raised In's by 10%, Ga's by 9% and Zn's by 4%. No value here is corrected for that. In five defects' cells with the usual potentials, a cutoff of 600 eV or four k-points moved an element's in r²SCAN by under 1% on average. No larger cell was tried, and no second code has repeated a film.", "lab_check": "Against seven measured couplings of Zn, Ga and O in crystalline oxides and hydroxides, r²SCAN's median miss was 20%, which misses our bar of 15%, LAK's 20% and HSE06's 18%. r²SCAN's were 20 to 26% too small at three Ga, 43% at the one Zn, and up to 17% too large at three O. With semicore potentials, which we tried afterwards, its median miss was 18%. We found none at In or H, or in a film.", "summary_of": "Quadrupole couplings", "density_g/cm³": 4.75, "cells": 8, "the mean size of ¹¹⁵In's C_Q over a cell's atoms, in MHz": {"values": 8, "mean": {"r²SCAN": 223, "LAK": 220, "HSE06": 236, "semicore r²SCAN": 244}, "standard_deviation": {"r²SCAN": 23, "LAK": 23, "HSE06": 24, "semicore r²SCAN": 26}, "least": {"r²SCAN": 188, "LAK": 185, "HSE06": 199, "semicore r²SCAN": 206}, "most": {"r²SCAN": 266, "LAK": 262, "HSE06": 281, "semicore r²SCAN": 293}}, "the mean size of ¹⁷O's C_Q over a cell's atoms, in MHz": {"values": 8, "mean": {"r²SCAN": 4.28, "LAK": 3.96, "HSE06": 4.45, "semicore r²SCAN": 4.28}, "standard_deviation": {"r²SCAN": 0.15, "LAK": 0.13, "HSE06": 0.15, "semicore r²SCAN": 0.15}, "least": {"r²SCAN": 3.96, "LAK": 3.67, "HSE06": 4.12, "semicore r²SCAN": 3.96}, "most": {"r²SCAN": 4.45, "LAK": 4.12, "HSE06": 4.62, "semicore r²SCAN": 4.45}}, "the mean size of ⁶⁷Zn's C_Q over a cell's atoms, in MHz": {"values": 8, "mean": {"r²SCAN": 27.8, "LAK": 28.1, "HSE06": 28.5, "semicore r²SCAN": 28.7}, "standard_deviation": {"r²SCAN": 2.6, "LAK": 2.6, "HSE06": 2.6, "semicore r²SCAN": 2.7}, "least": {"r²SCAN": 24.1, "LAK": 24.4, "HSE06": 24.8, "semicore r²SCAN": 24.9}, "most": {"r²SCAN": 32.3, "LAK": 32.6, "HSE06": 33.1, "semicore r²SCAN": 33.5}}, "the mean size of ⁷¹Ga's C_Q over a cell's atoms, in MHz": {"values": 8, "mean": {"r²SCAN": 17.5, "LAK": 17.5, "HSE06": 18.2, "semicore r²SCAN": 19.0}, "standard_deviation": {"r²SCAN": 0.9, "LAK": 0.9, "HSE06": 0.9, "semicore r²SCAN": 0.9}, "least": {"r²SCAN": 16.2, "LAK": 16.3, "HSE06": 16.9, "semicore r²SCAN": 17.7}, "most": {"r²SCAN": 18.7, "LAK": 18.7, "HSE06": 19.5, "semicore r²SCAN": 20.2}}}